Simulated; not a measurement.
{"formula": "Tl2SrHgBr6", "space_group": "R3", "property": "relaxed structure and formation energy", "method": {"name": "r²SCAN+rVV10", "program": "our DFT code"}, "notes": ["A learned potential took the relaxation's first steps, and DFT finished it. No distortion of lower symmetry was looked for, except any that an order of spins or orbitals brings, so the crystal may be unstable against one.", "The values with spin–orbit coupling rest on a further run, with no atom moved. All the others leave it out. In our tests on six compounds, our DFT code and VASP differed by 0.01 eV per atom on average in the coupling's effect on the formation energy.", "The hull is built from a list of measured and predicted phases of these elements, in the same method. Most of those were relaxed by a learned potential and then loosely by DFT, which in a few left the potential's cell as it was.", "Without spin–orbit coupling, which lowers free atoms of Tl, Pb, Bi and Po, the cohesive energy is too high.", "A label such as Tl1 counts that element's sites, in the structure's order.", "Our list of phases has no other structure of this formula, so none was compared.", "Without spin–orbit coupling, the gap in r²SCAN+rVV10 of a halide of Tl or Pb is typically about 10% too narrow."], "values": {"formation_energy_eV_per_atom": -1.21, "energy_above_hull_meV_per_atom": 80, "cohesive_energy_eV_per_atom": 2.84, "band_gap_eV": 2.63, "gap_is_direct": false, "least_direct_gap_eV": 2.79, "density_g_per_cm3": 5.61, "volume_Å3_per_atom": 34.85, "magnetic_order": "none", "formation_energy_with_spin_orbit_eV_per_atom": -1.17, "band_gap_with_spin_orbit_eV": 2.58, "least_direct_gap_with_spin_orbit_eV": 2.72, "dimensions_of_bonding": 3, "is_polar": true, "nearest_neighbours_Å": {"Hg–Br": 2.76, "Sr–Br": 2.98, "Tl–Br": 3.27}, "neighbours": {"Tl1": "6 Br (3 at 3.32 and 3 at 3.35 Å)", "Tl2": "6 Br (3 at 3.27 and 3 at 3.48 Å)", "Sr": "6 Br (3 at 2.98 and 3 at 3.03 Å) [SrBr₆ octahedron, angles 85 to 100°]", "Hg": "6 Br (3 at 2.76 and 3 at 2.85 Å) [HgBr₆ octahedron, angles 86 to 99°]", "Br1": "1 Hg at 2.76 Å, 1 Sr at 3.03 Å and 2 Tl at 3.32 and 3.48 Å", "Br2": "1 Hg at 2.85 Å, 1 Sr at 2.98 Å and 2 Tl at 3.27 and 3.35 Å"}, "lowest_mixture_of_other_formulas": [{"formula": "TlHgBr3", "space_group": "Pnma", "share_of_atoms": 0.417, "formation_energy_eV_per_atom": -0.725, "structure_is_by_analogy": true}, {"formula": "TlSr2Br5", "space_group": "P2_1/c", "share_of_atoms": 0.4, "formation_energy_eV_per_atom": -2.073, "structure_is_from": "the Materials Project"}, {"formula": "Tl4HgBr6", "space_group": "P4/mnc", "share_of_atoms": 0.183, "formation_energy_eV_per_atom": -0.865, "structure_is_from": "the Materials Project"}], "energy_above_that_mixture_meV_per_atom": 80}, "structure": {"cell": {"a": 7.984, "c": 18.935}, "sites": [["Tl", "3a", 0, 0, 0], ["Tl", "3a", 0, 0, 0.4971], ["Sr", "3a", 0, 0, 0.7252], ["Hg", "3a", 0, 0, 0.2254], ["Br", "9b", 0.072, 0.3328, 0.2957], ["Br", "9b", 0.0829, 0.7192, 0.7985]], "relaxed_in": "r²SCAN+rVV10", "before_relaxation": {"source": "a calculated one from the Alexandria database", "space_group": "R3", "cell": {"a": 8.039, "c": 20.072}, "sites": [["Tl", "3a", 0, 0, 0], ["Tl", "3a", 0, 0, 0.4978], ["Sr", "3a", 0, 0, 0.7153], ["Hg", "3a", 0, 0, 0.2161], ["Br", "9b", 0.0735, 0.3357, 0.2852], ["Br", "9b", 0.0822, 0.7219, 0.7902]]}}, "notes_on_the_results": {"notes": ["Through its 6 Br, Tl1 shares a face with 1 Hg, edges with 3 Sr, and corners with 6 Tl (Tl–Br–Tl 111 to 114°) and 3 Hg. Through its 6 Br, Tl2 shares a face with 1 Sr, edges with 3 Hg, and corners with 6 Tl (Tl–Br–Tl 111 to 114°) and 3 Sr. Through its 6 Br, Sr shares a face with 1 Tl, edges with 3 Tl, and corners with 3 Tl and 6 Hg. Through its 6 Br, Hg shares a face with 1 Tl, edges with 3 Tl, and corners with 3 Tl and 6 Sr.", "The formation energy is relative to hcp Tl, fcc Sr (ferromagnetic in r²SCAN+rVV10, unlike the real metal; the moments lower that metal by about 8 meV per Sr atom), solid Hg and solid Br₂.", "No moments survive from a start with parallel spins.", "The band gap is indirect, from the zone-boundary point k = (0, 0, 1.5) to Γ. The least direct gap lies at Γ. Here k is in the reciprocal axes of the conventional cell."], "on_the_method": {"known_error": "On compounds with a large volume per atom in our tests, it missed measured formation enthalpies by 0.06 eV per atom and volumes by 1.7% on average. Its competing phases and elements may have used any of our builds. Put on one zero, their energies agreed within 0.13 meV per atom in nine of ten, but about one magnetic run in fifty ended in another state."}}, "run_times": {"relaxation_and_ground_state": ["The learned potential PET-MAD, first guess at the structure, which DFT may not use (10 atoms): 19 s on 4 vCPUs (AMD EPYC).", "Our DFT code, r²SCAN+rVV10 single point, 2 runs (10 atoms, 3×3×3 k-mesh): 10 s and 13 s (spin-polarised) on 4 vCPUs (Intel Xeon).", "Our DFT code, r²SCAN+rVV10 relaxation (10 atoms, 3×3×3 k-mesh, 6 steps): 17 s on 4 vCPUs (Intel Xeon).", "Our DFT code, r²SCAN+rVV10 relaxation (10 atoms, 5×5×5 k-mesh, 2 steps): 7 s on 16 vCPUs (Intel Xeon).", "Our DFT code, r²SCAN+rVV10 single point with band energies (10 atoms, 3×3×3 k-mesh, bands at 47 k-points): 9 s on 16 vCPUs (Intel Xeon).", "Our DFT code, r²SCAN+rVV10 single point with band energies, 2 runs (10 atoms, 3×3×3 k-mesh): 13 s (bands at 15 k-points) and 18 s (bands at 21 k-points) on 4 vCPUs (Intel Xeon).", "Our DFT code, r²SCAN+rVV10+SOC single point with band energies (10 atoms, 3×3×3 k-mesh, bands at 8 k-points): 11 s on 16 vCPUs (Intel Xeon).", "Together these used 13 vCPU-minutes."]}}